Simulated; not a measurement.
{"material": "amorphous Al₅₁Si₄₉ oxynitride with 37% N", "nominal_atomic_percent": {"Al": 20.63, "N": 22.04, "O": 37.52, "Si": 19.82}, "how_its_cells_were_made": "The learned potential PET-MAD-S 1.6 cooled 6 melts of about 99 atoms (starting temperature 3600 to 4400 K) at 79 to 96 K/ps, with its pressure corrected to DFT's, to 45% of their starting temperature, and then to 300 K in a few ps. VASP, in r²SCAN+rVV10 without spin, then relaxed each glass's atoms and volume at 0 K. Springs kept the hot anions from pairing. So fast a quench leaves more disorder than a real glass has, and the composition may really crystallise or unmix.", "cells": 6, "density": {"method": "The volume that VASP's r²SCAN+rVV10 gave after the learned potential's quench.", "known_error": "It was 4% from the measured density (root mean square) in 45 oxide glasses and dense films.", "g_per_cm3": 2.94}, "thermal_conductivity": {"method": "Calculated by the harmonic theory of Allen and Feldman, in r²SCAN+rVV10 without spin, by our plane-wave PAW DFT code. That relaxed each cell's atoms again at its volume, to 0.003 eV/Å, and found its force constants by perturbation theory, at 500 eV and Γ. They were interpolated to 4×4×4 wavevectors, with the long-ranged forces of the Born charges. A mode's diffusivity sums its couplings to the others by the heat flux, and we gave that sum's delta function a Gaussian's standard deviation of 1.6 to 1.7 meV, which is four spacings of the lower half of the modes. The modes have Bose–Einstein statistics, and the structure is frozen at every temperature. Anharmonicity, the long free paths of sound waves, any electrons' heat and a film's interfaces are left out.", "known_error": "It usually reads low, and it failed its check on films. For about 55 bulk oxide glasses at room temperature, it gave a median 0.8 of the measured value, and 0.65 to 1.1 for eight in ten. About a quarter of those were measured as diffusivities, which we multiplied by our own heat capacities. For 19 oxide and nitride films the median was 0.8 too, but that range was 0.5 to 1.6, and it predicted the changes between one laboratory's films no better than assuming none. In–Zn and In–Ga–Zn oxides read 0.45 to 0.75, and no oxide of Hf or Zr could be checked. Other temperatures are nearly unchecked, and the cold values can be much lower still, as Si₃N₄'s was at 100 K.", "numerical_tests": "In tests on three to fourteen oxide cells each, other k-points, a higher cutoff or HSE06 moved the value at 300 K by under 2%. Twice the atoms moved Al₂O₃'s by 2%, and SiO₂'s by −1 ± 8%. VASP's force constants, with our own sum, agreed within 3% in two cells.", "cautions": ["Some of these results are doubtful; see the notes after them."], "at_300_k_w_per_m_k": 1.25, "its_standard_error_over_the_cells": 0.03, "by_cell_at_300_k_w_per_m_k": {"1": 1.19, "2": 1.17, "3": 1.2, "4": 1.3, "5": 1.28, "6": 1.37}, "thermal_diffusivity_at_300_k_mm2_per_s": 0.572, "by_temperature_w_per_m_k": {"100 K": 0.492, "150 K": 0.769, "200 K": 0.978, "250 K": 1.13, "300 K": 1.25, "400 K": 1.4, "500 K": 1.5, "600 K": 1.55}, "notes_on_the_results": {"cautions": ["In cells 3, 4, 5 and 6, halving or doubling the Gaussian changes the value at 100 K by 10 to 15%."]}}, "minimum_thermal_conductivity": {"method": "Cahill and Pohl's formula, for comparison, with the speeds of sound from Voigt's averages of VASP's r²SCAN+rVV10 elastic constants. For those a learned potential proposed how the ions follow a strain.", "known_error": "For about 75 oxides and nitrides, the value at 300 K was a median 1.0 times the measured one, and 0.7 to 1.6 for eight in ten. Such cells' Young's moduli average about a fifth under the measured ones, so the speeds are probably a tenth low.", "longitudinal_and_transverse_speeds_km_per_s": [8.32, 4.69], "at_300_k_w_per_m_k": 1.4, "at_high_temperature_w_per_m_k": 1.9}, "thermodynamics": {"method": "Our harmonic sums over the same r²SCAN+rVV10 modes of our DFT code, at constant volume.", "known_error": "They weren't checked against measurements. They leave out anharmonicity, expansion, the glass transition and the configurational entropy.", "heat_capacity_j_per_g_k": {"100 K": 0.209, "150 K": 0.373, "200 K": 0.518, "250 K": 0.642, "300 K": 0.743, "400 K": 0.891, "500 K": 0.987, "600 K": 1.05}, "vibrational_entropy_at_300_k_j_per_k_and_mole_of_atoms": 12.2, "zero_point_energy_mev_per_atom": 100.0}, "vibrations": {"method": "Our sums over the same harmonic r²SCAN+rVV10 modes and Allen–Feldman diffusivities of our DFT code, with the cells pooled. A participation ratio is 1 where all atoms share a mode's energy equally.", "known_error": "They weren't checked against measurements. In four cells of various glasses, VASP's wavenumbers agreed within about 5 cm⁻¹ (root mean square). So small a cell describes the lowest band poorly, and overstates a localised mode's participation ratio.", "columns": ["per cent of the modes", "their mean diffusivity in mm²/s", "per cent of the conductivity at 300 K", "their mean participation ratio at Γ", "per cent of the infrared intensity at Γ, by the Born charges of every cell"], "by_wavenumber_per_cm": {"0 to 100": [2.0, 1.523, 8.8, 0.28, 0.2], "100 to 200": [9.7, 0.81, 21.7, 0.46, 1.1], "200 to 300": [13.7, 0.676, 23.9, 0.47, 3.0], "300 to 400": [13.8, 0.58, 18.5, 0.48, 5.8], "400 to 500": [11.6, 0.479, 11.2, 0.47, 8.2], "500 to 600": [9.9, 0.4, 6.7, 0.42, 8.9], "600 to 700": [9.0, 0.336, 4.2, 0.37, 11.2], "700 to 800": [8.8, 0.235, 2.2, 0.27, 16.2], "800 to 900": [7.0, 0.223, 1.3, 0.2, 15.8], "900 to 1000": [5.8, 0.204, 0.8, 0.14, 12.0], "1000 to 1100": [5.2, 0.214, 0.5, 0.11, 11.1], "1100 to 1200": [3.1, 0.218, 0.2, 0.09, 5.7], "1200 to 1300": [0.4, 0.054, 0.0, 0.02, 0.9]}}, "dielectric_response": {"method": "Perturbation theory in r²SCAN+rVV10 by our DFT code, on a shifted 2×2×2 mesh, with the ions' part from the harmonic modes at Γ. One soft mode can dominate that part in a cell, so these are medians over every cell.", "known_error": "These weren't themselves checked against measurements. In 356 oxide cells both constants were a median 2% above those of a method in VASP, whose static constant erred by about 25% against measured oxides. That one was 1.6 to 1.8 times too high for five of nine films with much La or Zr, and only 0.4 to 0.6 of the four highest measured constants, those of Nb₂O₅, SrTa₂O₆, LaLuO₃ and a bismuth borate.", "electronic_dielectric_constant": 3.15, "static_dielectric_constant": 7.84, "mean_born_charges_e": {"Al": 2.76, "N": -2.21, "O": -1.9, "Si": 3.16}}, "run_times": ["r²SCAN+rVV10 relaxation, perturbation theory with a field and Allen–Feldman sums in our DFT code, 6 runs (99 to 101 atoms): 344 to 436 s each on 16 vCPUs (AMD EPYC)."]}